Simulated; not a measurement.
{"formula": "C11H12Cl3NO3", "space_group": "P-1", "property": "Bader charges", "method": {"name": "r²SCAN+rVV10, with Bader's analysis of the density", "program": "our DFT code", "known_error": "In our tests on over 100 crystals, our DFT code's and VASP's mean charges of an element differed by 0.01 e in the median, and by about 0.3 e at most, in perchlorates, where our DFT code's match a calculation with all the electrons."}, "notes": ["Sites are numbered by element in the order of the structure's list, and are given only where an element's atoms differ by 0.05 e or more.", "A Bader charge is not an oxidation state: in a salt it's usually smaller, and in an alloy it also counts how the atoms share the space.", "Our own script averages the atoms' charges, and gives any maximum of the density on a bond between two like atoms of a non-metal or metalloid to those atoms.", "The remaining notes are on the crystal's structure and ground state.", "In a crystal of molecules, the gap in r²SCAN+rVV10 was typically 35 to 45% narrower than by G₀W₀ in our tests."], "structure": {"cell": {"a": 6.332, "b": 9.497, "c": 11.324, "alpha": 89.87, "beta": 77.06, "gamma": 84.54}, "sites": [["C", "2i", 0.0306, 0.3985, 0.265], ["C", "2i", 0.0994, 0.2985, 0.4505], ["C", "2i", 0.1222, 0.6838, 0.4967], ["C", "2i", 0.1131, 0.4432, 0.1362], ["C", "2i", 0.1913, 0.5848, 0.682], ["C", "2i", 0.1752, 0.3396, 0.3321], ["C", "2i", 0.1927, 0.2208, 0.0204], ["C", "2i", 0.2341, 0.5758, 0.1313], ["C", "2i", 0.2677, 0.6259, 0.5633], ["C", "2i", 0.3177, 0.0267, 0.8847], ["C", "2i", 0.4343, 0.0559, 0.7556], ["H", "2i", -0.0271, 0.4676, 0.0954], ["H", "2i", 0.1269, 0.6602, 0.186], ["H", "2i", 0.1435, 0.0299, 0.8903], ["H", "2i", 0.1817, 0.7169, 0.4046], ["H", "2i", 0.213, 0.2506, 0.5012], ["H", "2i", 0.1939, 0.6866, 0.9897], ["H", "2i", 0.3049, 0.5429, 0.7355], ["H", "2i", 0.3479, 0.3224, 0.2906], ["H", "2i", 0.3791, 0.9223, 0.9094], ["H", "2i", 0.3773, 0.5534, 0.17], ["H", "2i", 0.425, 0.3471, 0.0372], ["H", "2i", 0.441, 0.6152, 0.5236], ["O", "2i", 0.0025, 0.1963, 0.0299], ["O", "2i", 0.3071, 0.6184, 0.0101], ["O", "2i", 0.3639, 0.1288, 0.9639], ["N", "2i", 0.2618, 0.3335, 0.0634], ["Cl", "2i", 0.2781, 0.9642, 0.2602], ["Cl", "2i", 0.3517, 0.233, 0.7175], ["Cl", "2i", 0.3572, 0.9333, 0.6588]], "relaxed_in": "r²SCAN+rVV10", "starting_structure": "a measured one from the Crystallography Open Database"}, "values": {"mean_charges_e": {"C": 0.34, "H": 0.15, "O": -1.21, "N": -1.33, "Cl": -0.18}, "charges_of_unlike_sites_e": {"C1": -0.03, "C2": -0.02, "C3": -0.03, "C4": 0.4, "C5": -0.05, "C6": -0.04, "C7": 2.15, "C8": 0.53, "C9": -0.04, "C10": 0.53, "C11": 0.37, "H1": 0.04, "H2": 0.04, "H3": 0.13, "H4": 0.05, "H5": 0.06, "H6": 0.64, "H7": 0.03, "H8": 0.04, "H9": 0.11, "H10": 0.03, "H11": 0.53, "H12": 0.05, "O1": -1.28, "O2": -1.2, "O3": -1.15}, "mean_basin_volumes_Å3": {"C": 9.0, "H": 5.9, "O": 15.5, "N": 13.6, "Cl": 30.9}}, "ground_state": {"method": "r²SCAN+rVV10", "program": "our DFT code", "energy_above_hull_meV_per_atom": 272, "magnetic_order": "none"}, "notes_on_the_results": {"notes": ["The basins leave out 2% of the cell, where the density is under 0.001 electrons per bohr³.", "The remaining notes are on the crystal's structure and ground state.", "Its volume ends 6% smaller than in the measured structure from which it began. The calculation leaves out thermal and zero-point expansion."]}, "run_times": {"this_property": ["Our DFT code, r²SCAN+rVV10 single point with Bader charges (60 atoms, 72 k-points): 40 s on 16 vCPUs (AMD EPYC)."]}}